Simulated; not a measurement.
{"formula": "VMnCo2", "space_group": "P4/mmm", "property": "optical response and colour of a metal", "method": {"name": "r²SCAN", "program": "dft", "known_error": "In our tests on 21 metals, its reflectance near 633 nm missed the measured one by 4 percentage points in the median, but by 19 to 28 in copper, TiN and AuAl₂, and in an earlier test by 38 in VN."}, "notes": ["The spectrum is that of independent particles, without local fields or spin–orbit coupling. The free electrons' damping isn't calculated, but taken as 0.1 eV. The transitions between bands are smeared by 0.1 eV, and their lifetimes, which would smooth peaks and dips, are left out.", "A reflectance is a flat surface's at normal incidence, and the colour is that of its mirror reflection in daylight. They and ε are means over polarisations. The film is free-standing and has that mean ε, and the sunlight is AM1.5G. The sphere is far smaller than the wavelength, and a value for a range is a mean over photon energy.", "These are the figures of the magnetic order that is given, and can change much with that order. The plasma energy and colour can be far off if the moments are false.", "The lowest plasmon is taken as the first energy at which ε₁ rises through zero with an ε₂ under 2, or under 5 if that zero is sharp. The strongest peak of energy loss can lie far higher. Over 8 eV ε₁ often grazes zero, so the plasmon can be many eV wide, and another zero could have counted. Its energy hasn't been tested against measurement.", "The remaining notes are on the crystal's structure and ground state.", "r²SCAN puts the magnetic metals Cr, Fe and Co too low in energy beside many of their compounds, so one that has been made can seem unstable, most of all where that element is among its competing phases.", "r²SCAN can give a metal moments that are too large, or that the real one lacks, and can choose the wrong order."], "caution": "The crystal's structure or ground state is in some doubt; see the notes after the results.", "structure": {"cell": {"a": 3.538, "c": 3.793}, "sites": [["V", "1a", 0, 0, 0], ["Mn", "1c", 0.5, 0.5, 0], ["Co", "2e", 0, 0.5, 0.5]], "relaxed_in": "r²SCAN", "starting_structure": "a calculated one from the Alexandria database"}, "values": {"unscreened_plasma_energy_of_free_electrons_eV": 4.02, "least_unscreened_plasma_energy_over_polarisations_eV": 3.89, "polarisation_of_plasmon_and_onset": "none, as they are those of the mean ε", "lowest_plasmon_eV": 12.65, "interband_onset_eV": null, "reflectance_percent": {"450 nm": 61, "550 nm": 61, "633 nm": 61, "650 nm": 61}, "permittivity_at_633_nm": {"ε1": 4.7, "ε2": 37}, "interband_ε2": {"0.5 eV": 34, "0.75 eV": 40, "1 eV": 35, "1.25 eV": 33, "1.5 eV": 36, "2 eV": 36, "3 eV": 22, "5 eV": 8.1}, "colour_CIELAB": {"L*": 83, "a*": -1, "b*": 0, "C*": 1}, "sunlight_absorbed_by_an_opaque_piece_percent": 39, "daylight_through_a_10_nm_film_percent": 12, "width_of_hyperbolic_range_eV": 0.0, "absorption_of_a_small_sphere_in_water_um2_per_um3": {"400 to 700 nm": 9.2, "700 to 1350 nm": 3.2}, "mean_interband_ε2_from_800_to_2500_nm": 36}, "ground_state": {"method": "r²SCAN", "program": "dft", "energy_above_hull_meV_per_atom": 150, "magnetic_order": "ferrimagnetic"}, "notes_on_the_results": {"notes": ["The free electrons' plasma energy is 4.02 eV (3.9 across c and 4.3 along c). The mean ε₁ first rises through zero at 0.58 eV, but with an ε₂ of 42 that is too damped to count as a plasmon. The lowest zero that is sharp, or has little loss, is the plasmon at 12.65 eV.", "Up to 8 eV, the mean ε₂ of the transitions between bands has local peaks of 41 at 0.8 eV and 39 at 1.7 eV. It is already over 1 at 0.3 eV, the lowest energy that is looked at, so no onset is given. A clear window, in which it stays under 1 just above the plasmon, is looked for only where the plasmon lies under 5 eV.", "At 633 nm, depending on the polarisation, it reflects 60% across c and 64% along c, a contrast of 4 points.", "The absorption of a small sphere of it in water has no strong, clear peak between 0.5 and 5 eV, but rises to 59 μm² per μm³ by 5 eV. The sphere's plasmon needs ε₁ near −3.5 and a small ε₂.", "From 2.00 eV to 2.41 eV, ε₁ is negative for one polarisation and positive for another, and that is the widest of several such stretches. But to count as hyperbolic it has to be larger in size than ε₂ in both, and no such range is 0.05 eV wide. Within that stretch it comes nearest at 2.20 eV, where ε is 6.4 + 33i across c and −6.6 + 32i along c.", "The remaining notes are on the crystal's structure and ground state.", "The crystal lies 150 meV per atom above another structure of this formula, one from our own calculations in space group Fm-3m."]}, "run_times": {"this_property": ["r²SCAN single point with independent-particle optics (4 atoms, 4,394 k-points, 70 bands, k·p interpolation between the k-points, spin-polarised): 3.0 min on 4 vCPUs (AMD EPYC)."]}}